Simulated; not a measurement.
{"material": "Sc(0001) on ZrSiO₄(100) (zircon structure)", "family": "metal films on ceramics with which they would react", "design": {"metal": "Sc(0001)", "substrate": "ZrSiO4(100)"}, "interface": "Sc(0001) on ZrSiO₄(100) (zircon structure)", "metal_structure": "hcp", "model": "A clean film on a clean face, at 0 K. It is strained to a common cell with at least six of its atoms to a layer, and never to a smaller one or a multiple of that, even where the two lattices match, so it usually meets the face at many different sites. The work of adhesion is the work to part them, or twice the metal's surface energy if that is less. The contact angle follows from it by the Young–Dupré equation.", "method": "r²SCAN+rVV10 with PAW at 450 eV, in the DFT code. The learned potential PET-MAD searched for the face's reconstruction and the film's placing, and DFT relaxed the lowest that it found, with the ceramic's lower half held and the film's outer layers rigid. There is no dipole correction. Each material's crystal and surface energy, and an insulator's band edges, were calculated once beforehand, and aren't among this design's timed runs.", "check_against_measurements": {"summary": "This method failed its check. On 45 pairs that would react, changes in the work of adhesion were 1.3 J/m² from those of liquid drops, mostly read at second hand, where 0.45 was allowed and predicting none gives 0.94. Under half of the large changes had the right sign. The drops' works were divided by 0.78, for temperature. A real drop lies on the products of its reaction, while this film lies on the unreacted crystal. The angle was not scored, and the height and any barrier are unchecked.", "properties": {}}, "work_of_adhesion_J_per_m2": 1.96, "work_to_part_J_per_m2": 1.96, "work_to_part_before_sides_relax_J_per_m2": 2.68, "work_to_part_by_PET_MAD_J_per_m2": 1.78, "given_back_as_sides_relax_J_per_m2": {"film": 0.07, "ceramic": 0.64}, "contact_angle_degrees": 72, "metal_surface_energy_J_per_m2": 1.5, "ceramic_surface_energy_mean_of_both_faces_J_per_m2": 1.28, "first_layer_above_highest_ceramic_atom_angstrom": 1.57, "first_layer_to_nearest_ceramic_atom": {"Sc–O": {"least_angstrom": 2.01, "mean_angstrom": 2.49, "film_atoms": 13, "film_atoms_near_the_least": 6, "near_means_within_angstrom": 0.35}, "Sc–Zr": {"least_angstrom": 3.15, "mean_angstrom": 3.42, "film_atoms": 13, "film_atoms_near_the_least": 10, "near_means_within_angstrom": 0.35}, "Sc–Si": {"least_angstrom": 3.03, "mean_angstrom": 3.47, "film_atoms": 13, "film_atoms_near_the_least": 4, "near_means_within_angstrom": 0.35}}, "in_the_top_angstrom_of_a_cell_of_the_bare_face": "2 O", "area_angstrom2": 118.6, "film_principal_strains": [0.0152, -0.058], "angle_as_laid_between_film_shortest_in_plane_bond_and_face_shortest_repeat_degrees": 9.0, "k_mesh": [3, 2, 1], "electron_barrier_with_HSE06_edges_eV": 1.27, "ceramic_HSE06_gap_on_its_mesh_eV": 6.51, "barrier_range_over_the_middle_atoms_eV": 0.62, "barrier_definition": "The bulk's HSE06 conduction edge, lined up on the electrostatic potential at the slab's middle atoms, less the slab's r²SCAN+rVV10 Fermi level. The range is the span of those atoms' line-ups. That span is between single sites of a thin, relaxed slab, and isn't the mean's error. In 173 test designs the innermost atoms alone moved the mean by at most about 0.25 eV.", "bulk_HSE06_and_r2SCAN_edges_seconds_on_16_CPUs": 24, "structure_relaxed_by_PET_MAD": {"cell_angstrom": [[5.982, 6.607, 0.0], [-11.965, 6.607, 0.0], [0.0, 0.0, 29.595]], "elements": ["O", "O", "O", "O", "O", "O", "Zr", "Zr", "Zr", "Si", "Si", "Si", "O", "O", "O", "O", "O", "O", "Zr", "Zr", "Zr", "Si", "Si", "Si", "O", "O", "O", "O", "O", "O", "O", "O", "O", "O", "O", "O", "O", "O", "O", "O", "O", "O", "Zr", "Zr", "Zr", "Si", "Si", "Si", "O", "O", "O", "O", "O", "O", "Zr", "Zr", "Zr", "Si", "Si", "Si", "O", "O", "O", "O", "O", "O", "O", "O", "O", "O", "O", "O", "O", "O", "O", "O", "O", "O", "Zr", "Zr", "Zr", "Si", "Si", "Si", "O", "O", "O", "O", "O", "O", "Zr", "Zr", "Zr", "Si", "Si", "Si", "O", "O", "O", "O", "O", "O", "O", "O", "O", "O", "O", "O", "Sc", "Sc", "Sc", "Sc", "Sc", "Sc", "Sc", "Sc", "Sc", "Sc", "Sc", "Sc", "Sc", "Sc", "Sc", "Sc", "Sc", "Sc", "Sc", "Sc", "Sc", "Sc", "Sc", "Sc", "Sc", "Sc", "Sc", "Sc", "Sc", "Sc", "Sc", "Sc", "Sc", "Sc", "Sc", "Sc", "Sc", "Sc", "Sc", "Sc", "Sc", "Sc", "Sc", "Sc", "Sc", "Sc", "Sc", "Sc", "Sc", "Sc", "Sc", "Sc"], "positions_angstrom": [[-3.484, 8.258, 5.501], [-9.466, 8.258, 5.501], [2.499, 8.258, 5.501], [-8.482, 4.954, 5.5], [3.483, 4.954, 5.5], [-2.5, 4.954, 5.5], [-6.802, 4.954, 6.722], [-6.802, 11.561, 6.722], [-0.82, 4.954, 6.722], [-2.278, 8.258, 6.563], [-8.261, 8.258, 6.563], [-2.278, 1.65, 6.563], [-1.14, 9.449, 6.546], [-7.123, 9.449, 6.546], [-1.14, 2.841, 6.546], [-1.139, 7.068, 6.547], [-7.122, 7.068, 6.547], [4.843, 7.068, 6.547], [-5.164, 8.258, 6.723], [0.819, 1.65, 6.723], [0.819, 8.258, 6.723], [-3.704, 11.56, 6.563], [2.278, 4.953, 6.563], [-3.704, 4.953, 6.563], [-10.824, 6.144, 6.547], [1.141, 6.144, 6.547], [-4.842, 6.144, 6.547], [-4.843, 10.371, 6.546], [1.14, 3.763, 6.546], [-4.843, 3.763, 6.546], [-3.259, 8.258, 7.91], [-9.242, 8.258, 7.91], [2.723, 8.258, 7.91], [-8.704, 4.954, 7.909], [3.261, 4.954, 7.909], [-2.722, 4.954, 7.909], [-6.319, 4.955, 8.768], [-6.319, 11.562, 8.768], [-0.337, 4.955, 8.768], [-5.646, 8.26, 8.768], [0.336, 1.653, 8.768], [0.336, 8.26, 8.768], [-3.739, 8.259, 9.986], [-9.722, 8.259, 9.986], [2.243, 8.259, 9.986], [-5.235, 11.563, 9.986], [0.748, 4.956, 9.986], [-5.235, 4.956, 9.986], [-10.146, 6.174, 9.986], [1.818, 6.174, 9.986], [-4.164, 6.174, 9.986], [-4.164, 10.345, 9.986], [1.818, 3.737, 9.986], [-4.164, 3.737, 9.986], [-8.226, 4.956, 9.986], [3.739, 4.956, 9.986], [-2.244, 4.956, 9.986], [-0.748, 8.259, 9.986], [-6.73, 8.259, 9.986], [-0.748, 1.652, 9.986], [-1.819, 9.478, 9.986], [-7.801, 9.478, 9.986], [-1.819, 2.87, 9.986], [-1.819, 7.041, 9.986], [-7.801, 7.041, 9.986], [4.164, 7.041, 9.986], [-6.278, 4.943, 11.224], [-6.252, 11.558, 11.251], [-0.312, 4.949, 11.233], [-5.704, 8.265, 11.245], [0.297, 1.685, 11.228], [0.304, 8.245, 11.233], [-3.317, 8.232, 12.192], [-9.278, 8.246, 12.134], [2.683, 8.433, 12.131], [-8.692, 4.997, 12.114], [3.32, 4.912, 12.112], [-2.669, 4.826, 12.152], [-6.745, 4.958, 13.266], [-6.775, 11.577, 13.301], [-0.761, 4.957, 13.358], [-2.206, 8.3, 13.343], [-8.23, 8.246, 13.344], [-2.237, 1.64, 13.329], [-1.164, 9.515, 13.2], [-7.183, 9.478, 13.465], [-1.158, 2.815, 13.724], [-1.129, 7.094, 13.529], [-7.162, 7.028, 13.452], [4.784, 7.038, 13.132], [-5.248, 8.241, 13.29], [0.757, 1.633, 13.291], [0.794, 8.27, 13.318], [-3.755, 11.557, 13.326], [2.219, 4.945, 13.284], [-3.745, 4.984, 13.345], [-10.816, 6.151, 13.514], [1.165, 6.162, 13.262], [-4.791, 6.195, 13.183], [-4.773, 10.305, 13.404], [1.176, 3.713, 13.312], [-4.819, 3.795, 13.698], [-2.996, 8.37, 14.789], [-9.225, 8.051, 14.629], [2.709, 8.085, 14.559], [-8.721, 5.067, 14.611], [3.178, 4.942, 14.606], [-2.709, 5.178, 14.572], [-1.459, 13.255, 15.888], [-2.806, 10.21, 16.169], [1.705, 13.931, 16.308], [-3.439, 15.89, 16.298], [-4.786, 12.956, 15.94], [-0.069, 16.425, 16.249], [-6.613, 15.518, 16.164], [-7.886, 12.299, 16.341], [-8.277, 17.994, 16.509], [-9.904, 14.837, 16.478], [-5.144, 18.469, 16.413], [-11.532, 17.294, 16.168], [-13.032, 14.228, 16.043], [-1.556, 15.214, 18.702], [-2.943, 12.208, 18.717], [1.679, 15.79, 18.804], [-3.375, 17.784, 18.878], [-4.797, 14.71, 18.765], [-6.124, 11.691, 18.823], [-6.583, 17.246, 18.939], [-8.014, 14.24, 18.853], [-8.479, 19.867, 18.841], [-9.857, 16.817, 18.898], [-11.285, 13.686, 18.916], [0.25, 12.687, 18.759], [-13.046, 16.24, 18.727], [-1.453, 13.371, 21.503], [-2.833, 10.321, 21.503], [1.769, 13.879, 21.503], [-3.293, 15.912, 21.503], [-4.674, 12.862, 21.503], [-0.072, 16.42, 21.503], [-6.515, 15.404, 21.503], [-7.895, 12.354, 21.503], [-8.356, 17.945, 21.503], [-9.736, 14.895, 21.503], [-5.134, 18.453, 21.503], [-11.577, 17.437, 21.503], [-12.957, 14.387, 21.503], [-1.606, 15.234, 24.095], [-2.987, 12.185, 24.095], [1.615, 15.742, 24.095], [-3.447, 17.775, 24.095], [-4.827, 14.726, 24.095], [-6.208, 11.676, 24.095], [-6.668, 17.267, 24.095], [-8.049, 14.218, 24.095], [-8.509, 19.808, 24.095], [-9.89, 16.759, 24.095], [-11.27, 13.709, 24.095], [0.235, 12.693, 24.095], [-13.111, 16.251, 24.095]]}, "structure_relaxed_by_DFT": {"cell_angstrom": [[5.982, 6.607, 0.0], [-11.965, 6.607, 0.0], [0.0, 0.0, 29.595]], "elements": ["O", "O", "O", "O", "O", "O", "Zr", "Zr", "Zr", "Si", "Si", "Si", "O", "O", "O", "O", "O", "O", "Zr", "Zr", "Zr", "Si", "Si", "Si", "O", "O", "O", "O", "O", "O", "O", "O", "O", "O", "O", "O", "O", "O", "O", "O", "O", "O", "Zr", "Zr", "Zr", "Si", "Si", "Si", "O", "O", "O", "O", "O", "O", "Zr", "Zr", "Zr", "Si", "Si", "Si", "O", "O", "O", "O", "O", "O", "O", "O", "O", "O", "O", "O", "O", "O", "O", "O", "O", "O", "Zr", "Zr", "Zr", "Si", "Si", "Si", "O", "O", "O", "O", "O", "O", "Zr", "Zr", "Zr", "Si", "Si", "Si", "O", "O", "O", "O", "O", "O", "O", "O", "O", "O", "O", "O", "Sc", "Sc", "Sc", "Sc", "Sc", "Sc", "Sc", "Sc", "Sc", "Sc", "Sc", "Sc", "Sc", "Sc", "Sc", "Sc", "Sc", "Sc", "Sc", "Sc", "Sc", "Sc", "Sc", "Sc", "Sc", "Sc", "Sc", "Sc", "Sc", "Sc", "Sc", "Sc", "Sc", "Sc", "Sc", "Sc", "Sc", "Sc", "Sc", "Sc", "Sc", "Sc", "Sc", "Sc", "Sc", "Sc", "Sc", "Sc", "Sc", "Sc", "Sc", "Sc"], "positions_angstrom": [[-3.484, 8.258, 5.501], [-9.466, 8.258, 5.501], [2.499, 8.258, 5.501], [-8.482, 4.954, 5.5], [3.483, 4.954, 5.5], [-2.5, 4.954, 5.5], [-6.802, 4.954, 6.722], [-6.802, 11.561, 6.722], [-0.82, 4.954, 6.722], [-2.278, 8.258, 6.563], [-8.261, 8.258, 6.563], [-2.278, 1.65, 6.563], [-1.14, 9.449, 6.546], [-7.123, 9.449, 6.546], [-1.14, 2.841, 6.546], [-1.139, 7.068, 6.547], [-7.122, 7.068, 6.547], [4.843, 7.068, 6.547], [-5.164, 8.258, 6.723], [0.819, 1.65, 6.723], [0.819, 8.258, 6.723], [-3.704, 11.56, 6.563], [2.278, 4.953, 6.563], [-3.704, 4.953, 6.563], [-10.824, 6.144, 6.547], [1.141, 6.144, 6.547], [-4.842, 6.144, 6.547], [-4.843, 10.371, 6.546], [1.14, 3.763, 6.546], [-4.843, 3.763, 6.546], [-3.259, 8.258, 7.91], [-9.242, 8.258, 7.91], [2.723, 8.258, 7.91], [-8.704, 4.954, 7.909], [3.261, 4.954, 7.909], [-2.722, 4.954, 7.909], [-6.319, 4.955, 8.768], [-6.319, 11.562, 8.768], [-0.337, 4.955, 8.768], [-5.646, 8.26, 8.768], [0.336, 1.653, 8.768], [0.336, 8.26, 8.768], [-3.739, 8.259, 9.986], [-9.722, 8.259, 9.986], [2.243, 8.259, 9.986], [-5.235, 11.563, 9.986], [0.748, 4.956, 9.986], [-5.235, 4.956, 9.986], [-10.146, 6.174, 9.986], [1.818, 6.174, 9.986], [-4.164, 6.174, 9.986], [-4.164, 10.345, 9.986], [1.818, 3.737, 9.986], [-4.164, 3.737, 9.986], [-8.226, 4.956, 9.986], [3.739, 4.956, 9.986], [-2.244, 4.956, 9.986], [-0.748, 8.259, 9.986], [-6.73, 8.259, 9.986], [-0.748, 1.652, 9.986], [-1.819, 9.478, 9.986], [-7.801, 9.478, 9.986], [-1.819, 2.87, 9.986], [-1.819, 7.041, 9.986], [-7.801, 7.041, 9.986], [4.164, 7.041, 9.986], [-6.298, 4.982, 11.197], [-6.277, 11.557, 11.216], [-0.314, 4.946, 11.21], [-5.689, 8.26, 11.216], [0.333, 1.654, 11.193], [0.296, 8.255, 11.215], [-3.29, 8.23, 12.127], [-9.263, 8.272, 12.12], [2.673, 8.37, 12.058], [-8.696, 5.027, 12.1], [3.294, 4.906, 12.058], [-2.671, 4.959, 12.078], [-6.756, 4.948, 13.268], [-6.792, 11.615, 13.302], [-0.772, 4.972, 13.367], [-2.241, 8.304, 13.342], [-8.223, 8.266, 13.349], [-2.235, 1.671, 13.262], [-1.219, 9.539, 13.247], [-7.167, 9.494, 13.46], [-1.156, 2.884, 13.396], [-1.159, 7.111, 13.584], [-7.177, 7.024, 13.462], [4.781, 7.055, 13.112], [-5.209, 8.271, 13.297], [0.754, 1.705, 13.307], [0.807, 8.286, 13.323], [-3.763, 11.586, 13.317], [2.242, 4.995, 13.28], [-3.747, 4.994, 13.284], [-10.819, 6.191, 13.494], [1.163, 6.189, 13.215], [-4.768, 6.243, 13.266], [-4.782, 10.334, 13.338], [1.217, 3.748, 13.428], [-4.83, 3.787, 13.401], [-3.17, 8.358, 14.698], [-9.241, 8.094, 14.614], [2.704, 8.223, 14.503], [-8.763, 5.05, 14.63], [3.307, 5.074, 14.509], [-2.702, 5.026, 14.516], [-1.448, 13.237, 15.842], [-2.916, 10.143, 16.176], [1.64, 13.868, 16.293], [-3.452, 15.727, 16.414], [-4.795, 12.921, 15.864], [-0.14, 16.337, 16.205], [-6.603, 15.281, 16.463], [-7.96, 12.203, 16.384], [-8.335, 17.895, 16.467], [-9.908, 14.743, 16.441], [-5.277, 18.307, 16.552], [-11.651, 17.231, 16.31], [-13.016, 14.138, 16.017], [-1.483, 15.116, 18.731], [-2.9, 12.133, 18.757], [1.688, 15.69, 18.821], [-3.373, 17.643, 18.928], [-4.784, 14.572, 18.868], [-6.091, 11.586, 18.873], [-6.611, 17.128, 19.021], [-8.028, 14.086, 18.923], [-8.466, 19.758, 18.83], [-9.87, 16.665, 18.923], [-11.288, 13.593, 18.946], [0.271, 12.577, 18.803], [-13.08, 16.133, 18.744], [-1.512, 13.258, 21.502], [-2.892, 10.208, 21.502], [1.71, 13.766, 21.502], [-3.352, 15.799, 21.502], [-4.733, 12.749, 21.502], [-0.131, 16.307, 21.502], [-6.574, 15.291, 21.502], [-7.954, 12.241, 21.502], [-8.414, 17.832, 21.502], [-9.795, 14.782, 21.502], [-5.193, 18.34, 21.502], [-11.636, 17.324, 21.502], [-13.016, 14.274, 21.502], [-1.665, 15.121, 24.094], [-3.046, 12.072, 24.094], [1.556, 15.63, 24.094], [-3.506, 17.662, 24.094], [-4.886, 14.613, 24.094], [-6.267, 11.563, 24.094], [-6.727, 17.154, 24.094], [-8.108, 14.105, 24.094], [-8.568, 19.696, 24.094], [-9.948, 16.646, 24.094], [-11.329, 13.596, 24.094], [0.176, 12.58, 24.094], [-13.17, 16.138, 24.094]]}, "notes_on_the_results": {"warnings": ["The ceramic's top, from which the height is taken, is at its highest O, and 0.24 Å above the bare face's. Of the atoms in its outer 1 Å, 4 of 10 O have risen by 0.16 to 0.24 Å. The rest have kept their heights within 0.1 Å.", "By PET-MAD's energies of known phases, these two would react, by 0.83 eV an atom. This is their contact before any new phase has grown."]}, "run_times": ["search of a film's placings with PET-MAD (160 atoms): 207 s on 16 vCPUs (AMD EPYC).", "r²SCAN+rVV10 relaxation of a slab, 5 runs (52 to 160 atoms): 47 to 1,115 s each on 16 vCPUs (Intel Xeon).", "r²SCAN+rVV10 levels of a slab (160 atoms): 228 s on 16 vCPUs (Intel Xeon)."]}